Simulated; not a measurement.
{"formula": "HgSb2Se2Cl2", "space_group": "C2/m", "property": "one free layer's structure and bands, and the energy to peel it off the crystal", "method": {"name": "r²SCAN+rVV10, with HSE06 for the gap that is marked so", "program": "dft", "known_error": "In our tests its exfoliation energies lay within the wide scatter of measurements for three crystals and 35% under the one measurement for a fourth, the gaps of 11 monolayers were on average a fifth narrower than tunnelling spectra give on a substrate (which itself narrows them), and the ionisation energies of three dichalcogenides were within 0.15 eV of the usual values on a substrate, so that with the narrow gaps their affinities came out 0.4 to 0.6 eV too large, while wide-gap BN's ionisation energy was 1.5 eV too small. Those tests were all without HSE06."}, "notes": ["Here k is in the reciprocal vectors of the layer's cell.", "The layer's other figures leave out spin–orbit coupling.", "The layer was relaxed with about 14 Å of vacuum between its images, keeping its symmetry, and wasn't tested for distortions or unstable vibrations. Its cell is converged to about 0.3% by its stress, with any steps made between relaxations in fixed cells.", "The space group and the ground state are the bulk crystal's, as are the sizes of the errors in the later notes, though their warnings about the method hold for the layer too.", "The remaining notes are on the crystal's structure and ground state.", "Without spin–orbit coupling, a narrow gap in r²SCAN+rVV10 of a compound of Sb, Te, Hg or Tl can be too wide as well as too narrow."], "caution": "Some of these results are doubtful; see the notes after them.", "structure": {"free_layer": {"layer_group_in_its_standard_setting": "c2/m11", "cell": {"a": 3.93, "b": 8.671, "gamma": 103.1}, "columns": ["element", "x", "y", "height_Å"], "atoms": [["Hg", 0.0, 0.0, 0.0], ["Sb", 0.176, 0.352, -1.147], ["Sb", 0.824, 0.648, 1.147], ["Se", 0.3307, 0.6614, -0.868], ["Se", 0.6693, 0.3386, 0.868], ["Cl", 0.7006, 0.4013, -2.981], ["Cl", 0.2994, 0.5987, 2.981]], "relaxed_in": "r²SCAN+rVV10"}, "bulk_crystal": {"cell": {"a": 14.533, "b": 3.942, "c": 7.107, "beta": 106.74}, "sites": [["Hg", "2a", 0, 0, 0], ["Sb", "4i", 0.1291, 0, 0.4598], ["Se", "4i", 0.2983, 0, 0.7319], ["Cl", "4i", 0.4033, 0, 0.283]], "relaxed_in": "r²SCAN+rVV10", "starting_structure": "a calculated one from the Alexandria database"}}, "values": {"exfoliation_energy_meV_per_Å2": 25.2, "exfoliation_energy_meV_per_atom": 122, "layer_band_gap_eV": 1.0, "layer_gap_is_direct": false, "layer_least_direct_gap_eV": 1.18, "layer_valence_top_at": "a point near k = (0.11, 0.44)", "layer_conduction_bottom_at": "Γ", "layer_band_gap_hse06_eV": 1.35, "layer_band_gap_with_spin_orbit_eV": 0.93, "layer_ionisation_energy_eV": 6.57, "layer_electron_affinity_eV": 5.57, "layer_magnetic_order": "none", "layer_thickness_between_outermost_nuclei_Å": 5.96, "layer_strain_when_freed_percent": {"least": -1.5, "greatest": -0.3}, "layer_spacing_in_the_crystal_Å": 5.77, "shortest_contact_between_layers_Å": 3.4}, "ground_state": {"method": "r²SCAN+rVV10", "program": "dft", "energy_above_hull_meV_per_atom": 50, "magnetic_order": "none"}, "notes_on_the_results": {"notes": ["Where the edges lie is less sure than the gap, since other valleys may come close.", "In HSE06, by the DFT code, at the same positions and without spin–orbit coupling, the layer's gap is 1.35 eV, indirect by 0.20 eV. The crystal's gap in HSE06 is 1.03 eV.", "In the DFT code's r²SCAN+rVV10, the layer's gap is 0.93 eV with spin–orbit coupling and 1.00 eV without.", "The shortest contact between the crystal's layers is Hg–Cl, which may be partly a chemical bond, unlike those in the van der Waals crystals of our tests."]}, "run_times": {"this_property": ["r²SCAN+rVV10 single point, 6 runs (7 atoms): from 12 s (12 k-points, cell with vacuum) to 44 s (224 k-points) on 4 vCPUs (Intel Xeon), summing to 2.9 min.", "r²SCAN+rVV10 single point, 7 runs (7 atoms, 224 k-points): 11 to 24 s each on 16 vCPUs (Intel Xeon), summing to 1.8 min.", "r²SCAN+rVV10 relaxation in a fixed cell, 4 runs (7 atoms, 32 k-points, cell with vacuum): from 7 s (4 steps) to 29 s (8 steps) on 16 vCPUs (Intel Xeon), summing to 70 s.", "r²SCAN+rVV10 single point with band energies, 2 runs (7 atoms, 18 k-points, bands at 55 k-points, cell with vacuum): 15 to 16 s each on 16 vCPUs (Intel Xeon).", "r²SCAN+rVV10 single point with band energies, 2 runs (7 atoms, 18 k-points, bands at 21 k-points, cell with vacuum): 27 to 32 s each on 4 vCPUs (Intel Xeon).", "HSE06 single point with band energies (7 atoms, 20 k-points, bands at 1 k-point): 49 s on 32 vCPUs (Intel Xeon).", "HSE06 single point with band energies (7 atoms, 80 k-points, bands at 6 k-points): 44 s on 16 vCPUs (Intel Xeon).", "r²SCAN+rVV10+SOC single point with band energies (7 atoms, 12 k-points, bands at 12 k-points, cell with vacuum): 14 s on 16 vCPUs (Intel Xeon).", "Together these used 1.9 vCPU-hours."]}}